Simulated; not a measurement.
{"formula": "HgPoI", "space_group": "C2/m", "property": "spin–orbit splittings at the band edges", "method": {"name": "r²SCAN with spin–orbit coupling", "program": "dft", "known_error": "In our tests on 11 semiconductors with no atom heavier than tellurium, r²SCAN's split-off energies were typically 5% under the measured ones (in Carrier and Wei, arXiv:cond-mat/0403409), while its gaps are usually too narrow, and its spin splittings have had only one test against measurement (Sakano et al., arXiv:1205.3005)."}, "notes": ["The bands, and so the gap, were made self-consistent with spin–orbit coupling, with no atom moved.", "The crystal has an inversion, which with time reversal keeps every level twofold, so no band's spins are split.", "Coordinates of k are in the reciprocal axes of the conventional cell.", "The remaining notes are on the crystal's structure and ground state.", "Nearly all the compounds of Po from which the hull is built are copies of like elements' compounds, so a missing competing phase is likelier than usual.", "The ground state's two gaps alone don't show whether spin–orbit coupling has inverted the bands.", "Without spin–orbit coupling, the gap in r²SCAN+rVV10 of a compound of Pb, Bi or Po can be far wider than the real one, as it is in PbTe and Bi₂Te₃."], "caution": "Some of these results are doubtful; see the notes after them.", "values": {"r²SCAN_gap_without_the_coupling_eV": 0.43, "r²SCAN_gap_with_the_coupling_eV": 0.35, "valence_top_at": "near k = (0.85, 0, −0.35)", "conduction_bottom_at": "near k = (0.62, 0, 0.12)", "valence_spin_splitting_meV": 0, "valence_spin_splitting_coefficient_α_eV_Å": 0, "conduction_spin_splitting_meV": 0, "conduction_spin_splitting_coefficient_α_eV_Å": 0}, "structure": {"cell": {"a": 12.841, "b": 4.671, "c": 7.725, "beta": 96.09}, "sites": [["Hg", "4i", 0.0781, 0, 0.2828], ["Po", "4i", 0.3894, 0, 0.9199], ["I", "4i", 0.148, 0, 0.6479]], "relaxed_in": "r²SCAN+rVV10", "starting_structure": "a guess, made by putting other elements into another crystal's structure, with its cell estimated from like compounds, by learned potentials and a fit to DFT's volumes"}, "ground_state": {"method": "r²SCAN+rVV10", "program": "dft", "energy_above_hull_meV_per_atom": 33, "magnetic_order": "none"}, "notes_on_the_results": {"notes": ["In so narrow a gap the coupling may have inverted the bands, which this calculation doesn't check.", "Without the coupling, neither edge is a threefold level that lies clear of the other bands, so no split-off energy is given."]}, "run_times": {"this_property": ["r²SCAN single point, 2 runs (6 atoms): 10 s (45 k-points) and 36 s (192 k-points) on 4 vCPUs (Intel Xeon).", "r²SCAN single point with band energies (6 atoms, 108 k-points, bands at 166 k-points): 21 s on 16 vCPUs (Intel Xeon).", "r²SCAN single point with band energies, 3 runs (6 atoms, 108 k-points): from 19 s (bands at 11 k-points) to 25 s (bands at 37 k-points) on 4 vCPUs (Intel Xeon), summing to 68 s.", "r²SCAN+SOC single point with band energies (6 atoms, 72 k-points, with a search for the band edges over many further k-points): 4.4 min on 16 vCPUs (Intel Xeon).", "Together these used 83 vCPU-minutes."]}}